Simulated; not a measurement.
{"formula": "ScRhSb", "space_group": "F-43m", "property": "Mössbauer parameters", "of": {"nucleus": "121Sb"}, "method": {"name": "r²SCAN", "program": "dft", "known_error": "In our tests its isomer shifts missed 16 measured ones by 0.5 mm/s on average, and its quadrupole couplings missed 83 measured ones of various elements, three of them Sb's, by 10% in the median."}, "notes": ["The parameters are for atoms at rest. Velocities are for the γ ray of 37.13 keV.", "The isomer shift is against InSb, from the density at the nucleus by a straight line that is fitted to the measured shifts of 16 sites. In our tests that line put InSb itself at +0.47 mm/s, and not at zero. How well it ranks similar crystals hasn't been tested.", "The values leave out spin–orbit coupling."], "values": {"sites": {"Sb": {"isomer_shift_mm_per_s": 2.05, "quadrupole_coupling_mm_per_s": 0}}}, "structure": {"cell": {"a": 6.285}, "sites": [["Sc", "4a", 0, 0, 0], ["Rh", "4c", 0.25, 0.25, 0.25], ["Sb", "4b", 0.5, 0.5, 0.5]], "relaxed_in": "r²SCAN", "starting_structure": "a calculated one, made by putting other elements into a structure from the Materials Project or the Crystallography Open Database and relaxing it with the learned potential PET-OMat"}, "ground_state": {"method": "r²SCAN", "program": "dft", "energy_above_hull_meV_per_atom": 0, "magnetic_order": "none"}, "notes_on_the_results": {"notes": ["By Löwdin's projections, Sb's valence shell holds 1.56 s and 3.75 p electrons. These counts move charge from anions to cations, so they compare only between sites with like neighbours, and to about 0.03 electron. In a few test crystals an s electron was worth about −19 mm/s of shift, and a p electron +1."]}, "run_times": {"this_property": ["r²SCAN single point with electric field gradients, 2 runs (3 atoms): 12 s (18×18×18 k-mesh) and 24 s (25×25×25 k-mesh) on 4 vCPUs (AMD EPYC).", "r²SCAN single point (3 atoms, 15×15×15 k-mesh): 9 s on 4 vCPUs (AMD EPYC).", "Together these used 3.0 vCPU-minutes."]}}